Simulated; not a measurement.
{"formula": "Ba2GdInSe5", "space_group": "Cmc2_1", "property": "phonon spectrum", "method": {"name": "harmonic phonons by finite displacements in r²SCAN+rVV10", "program": "The DFT code for the forces and phonopy 4.13 for the interpolation, with our own scripts for the force constants and sums", "known_error": "In our tests of r²SCAN on magnetic insulators, mostly with a U, the highest optical frequency at Γ, without any longitudinal shift, was typically 1% from the measured one and at worst 35% (17 crystals), and the entropy, which lacks the spins' part, up to 22% too low (4)."}, "notes": ["The force constants are from frozen waves at 8 distinct wavevectors, on a superlattice that is at least 8 Å across.", "Its magnetic state has less symmetry than its space group, as has any distortion that comes with it, which can split modes, and where it makes two kinds of one named point, the softer is listed.", "The LO–TO splitting is from Born charges and ε∞ found by perturbation theory with PBEsol, on the crystal as relaxed in PBEsol, so the longitudinal modes and the highest frequency are less sure than the rest.", "The optical frequencies at Γ are without the shift of the longitudinal modes.", "On a superlattice under 10 Å across the displacements may be off by 5% or more, since it has few of the long waves on which they rest.", "The sums over the modes are given whether or not the crystal survives to each temperature, and leave out anharmonicity, thermal expansion and the spins' part.", "An instability between the calculated wavevectors could be missed, as could a weak one to a uniform strain.", "The Debye temperature is that of a Debye spectrum with the same mean frequency, and can lie far from the usual one, which rests on the sound waves.", "The dispersion's lines are in the reciprocal axes of the conventional cell, and run from Γ up to the wave that doubles the primitive cell. A point with * is interpolated, which is least sure for the lowest branches, and can make a real mode imaginary. At ζ = 0 the longitudinal modes have their shift for that direction. On a superlattice under 10 Å across, a low mode with * can be off by half or more, as one was in our test of HfVGe. The moments make some equivalent directions unlike. Each line is only one of those, and its indices don't say which.", "Wavevectors q are in the reciprocal axes of the conventional cell. After ≡ comes the shortest equivalent one.", "The remaining notes are on the crystal's structure and ground state.", "The gap in r²SCAN+rVV10 is typically 20 to 30% too narrow, by our tests.", "r²SCAN+rVV10 can choose the wrong magnetic order, or give one to a crystal that really has none."], "values": {"has_imaginary_modes": false, "highest_frequency_cm-1": 249, "optical_frequencies_at_gamma_cm-1": [36, 42, 44, 46, 56, 58, 58, 59, 62, 64, 64, 67, 69, 70, 76, 78, 79, 88, 95, 103, 104, 108, 110, 113, 113, 115, 115, 118, 120, 120, 122, 132, 132, 138, 139, 142, 143, 154, 154, 158, 166, 170, 171, 172, 174, 180, 190, 196, 196, 237, 248], "highest_longitudinal_frequency_at_gamma_cm-1": 249, "frequencies_at_zone_boundary_cm-1": {"q = (0, 0, 1/2)": [23, 23, 29, 29, 38, 38, 50, 50, 56, 56, 60, 60, 64, 64, 68, 68, 73, 73, 78, 78, 92, 92, 108, 108, 108, 108, 113, 113, 113, 113, 120, 120, 120, 120, 135, 135, 142, 142, 144, 144, 155, 155, 165, 165, 171, 171, 172, 172, 189, 189, 196, 196, 247, 247], "q = (1, 0, 0) ≡ (0, 1, 0)": [24, 34, 34, 35, 38, 38, 46, 50, 55, 57, 58, 59, 63, 64, 66, 70, 73, 78, 81, 83, 88, 92, 101, 104, 109, 110, 110, 111, 114, 115, 117, 122, 122, 123, 133, 134, 136, 142, 142, 149, 155, 158, 160, 165, 171, 173, 178, 186, 186, 196, 196, 201, 237, 248], "q = (1, 0, 1/2) ≡ (0, 1, 1/2)": [32, 32, 36, 36, 39, 39, 47, 47, 52, 52, 62, 62, 63, 63, 71, 71, 76, 76, 77, 77, 88, 88, 106, 106, 108, 108, 111, 111, 113, 113, 120, 120, 120, 120, 135, 135, 142, 142, 145, 145, 157, 157, 162, 162, 172, 172, 181, 181, 193, 193, 196, 196, 244, 244], "q = (1/2, 1/2, 0)": [54, 54, 58, 58, 60, 60, 62, 65, 66, 69, 73, 73, 74, 76, 78, 80, 88, 92, 94, 95, 101, 102, 105, 106, 108, 111, 113, 116, 122, 126, 128, 129, 130, 130, 133, 133, 137, 138, 141, 145, 154, 154, 158, 161, 166, 168, 174, 174, 186, 191, 193, 194, 232, 237], "q = (1/2, 1/2, 1/2)": [55, 55, 58, 58, 60, 60, 64, 64, 68, 68, 72, 72, 75, 75, 79, 79, 87, 87, 95, 95, 103, 103, 107, 107, 110, 110, 115, 115, 122, 122, 129, 129, 130, 130, 133, 133, 137, 137, 143, 143, 154, 154, 159, 159, 168, 168, 173, 173, 188, 188, 193, 193, 235, 235]}, "dispersion_cm-1": {"(ζ, 0, 0)": {"ζ = 0": [0, 0, 0, 36, 42, 44, 46, 56, 58, 58, 59, 62, 64, 64, 67, 69, 70, 76, 78, 79, 87, 95, 103, 104, 109, 110, 113, 115, 115, 115, 118, 120, 120, 129, 131, 132, 138, 139, 143, 154, 154, 158, 166, 170, 170, 171, 172, 174, 180, 190, 196, 210, 237, 248], "ζ = 1/2*": [52, 55, 56, 57, 58, 62, 66, 66, 69, 70, 70, 72, 74, 75, 77, 79, 89, 93, 94, 96, 100, 103, 105, 106, 110, 110, 114, 116, 122, 126, 128, 129, 130, 131, 132, 134, 138, 138, 141, 144, 153, 154, 158, 161, 166, 168, 174, 174, 186, 191, 193, 194, 232, 237], "ζ = 1": [24, 34, 34, 35, 38, 38, 46, 50, 55, 57, 58, 59, 63, 64, 66, 70, 73, 78, 81, 83, 88, 92, 101, 104, 109, 110, 110, 111, 114, 115, 117, 122, 122, 123, 133, 134, 136, 142, 142, 149, 155, 158, 160, 165, 171, 173, 178, 186, 186, 196, 196, 201, 237, 248]}, "(0, ζ, 0)": {"ζ = 0": [0, 0, 0, 36, 42, 44, 46, 56, 57, 58, 59, 62, 64, 64, 67, 69, 71, 76, 79, 81, 88, 95, 103, 104, 109, 110, 113, 114, 115, 115, 118, 120, 121, 122, 132, 135, 138, 142, 143, 151, 154, 158, 160, 167, 170, 172, 174, 180, 184, 196, 196, 198, 237, 249], "ζ = 1/2*": [15, 18, 26, 35, 41, 44, 45, 53, 54, 57, 59, 60, 64, 64, 70, 71, 72, 76, 78, 83, 85, 95, 101, 104, 109, 110, 113, 113, 115, 115, 118, 119, 121, 122, 133, 134, 137, 142, 143, 150, 154, 158, 161, 165, 170, 173, 176, 182, 185, 196, 196, 199, 237, 249], "ζ = 1": [24, 34, 34, 35, 38, 38, 46, 50, 55, 57, 58, 59, 63, 64, 66, 70, 73, 78, 81, 83, 88, 92, 101, 104, 109, 110, 110, 111, 114, 115, 117, 122, 122, 123, 133, 134, 136, 142, 142, 149, 155, 158, 160, 165, 171, 173, 178, 186, 186, 196, 196, 201, 237, 248]}, "(0, 0, ζ)": {"ζ = 0": [0, 0, 0, 37, 42, 44, 46, 56, 57, 58, 59, 62, 64, 64, 67, 70, 70, 78, 78, 79, 87, 97, 103, 104, 109, 110, 113, 113, 115, 115, 118, 120, 121, 122, 131, 136, 139, 142, 143, 147, 154, 155, 166, 166, 170, 171, 172, 174, 185, 190, 196, 196, 245, 248], "ζ = 1/4*": [12, 15, 20, 33, 40, 46, 47, 53, 55, 57, 60, 62, 64, 64, 68, 69, 70, 77, 77, 78, 90, 95, 104, 105, 109, 110, 112, 113, 114, 115, 119, 120, 121, 122, 133, 136, 140, 142, 143, 146, 155, 155, 165, 166, 171, 171, 172, 173, 186, 190, 196, 196, 246, 248], "ζ = 1/2": [23, 23, 29, 29, 38, 38, 50, 50, 56, 56, 60, 60, 64, 64, 68, 68, 73, 73, 78, 78, 92, 92, 108, 108, 108, 108, 113, 113, 113, 113, 120, 120, 120, 120, 135, 135, 142, 142, 144, 144, 155, 155, 165, 165, 171, 171, 172, 172, 189, 189, 196, 196, 247, 247]}}, "density_of_states": {"bin_width_cm-1": 20, "percent_of_modes": [0, 3, 11, 16, 10, 15, 15, 10, 10, 5, 2, 3, 1]}, "mean_frequency_cm-1": 116, "mean_frequency_by_element_cm-1": {"Ba": 86, "Gd": 103, "In": 121, "Se": 130}, "debye_temperature_of_the_mean_frequency_K": 223, "widest_gap_cm-1": 22, "branch_groups": [{"branches": 52, "range_cm-1": [0, 210], "kinetic_energy_percent": {"Se": 56, "Ba": 23, "Gd": 12}}, {"branches": 2, "range_cm-1": [232, 249], "kinetic_energy_percent": {"Se": 53, "In": 46}}], "zero_point_energy_meV_per_atom": 21.6, "vibrational_free_energy_meV_per_atom": {"50 K": 20, "100 K": 14, "200 K": -13, "298 K": -52, "600 K": -214, "1000 K": -489}, "vibrational_entropy_J_per_K_mol_atoms": {"50 K": 6.8, "100 K": 17.8, "200 K": 32.9, "298 K": 42.4, "600 K": 59.6, "1000 K": 72.2}, "isochoric_heat_capacity_J_per_K_mol_atoms": {"50 K": 11.7, "100 K": 19.5, "200 K": 23.3, "298 K": 24.2, "600 K": 24.8, "1000 K": 24.9}, "isochoric_specific_heat_at_298_K_J_per_g_K": 0.231, "mean_on_site_force_constant_N_per_m": {"Ba": 68, "Gd": 118, "In": 136, "Se": 88}, "rms_displacement_along_one_axis_at_298_K_Å": {"Ba": 0.108, "Gd": 0.098, "In": 0.117, "Se": 0.107}, "rms_displacement_along_one_axis_at_0_K_Å": {"Ba": 0.041, "Gd": 0.036, "In": 0.042, "Se": 0.045}, "rms_displacement_by_axis_at_298_K_Å": {"Ba": {"a": 0.096, "b": 0.114, "c": 0.113}, "Gd": {"a": 0.09, "b": 0.103, "c": 0.102}, "In": {"a": 0.104, "b": 0.129, "c": 0.116}, "Se": {"a": 0.101, "b": 0.109, "c": 0.109}}}, "structure": {"cell": {"a": 4.289, "b": 18.856, "c": 13.31}, "sites": [["Ba", "4a", 0, 0.1169, 0], ["Ba", "4a", 0, 0.1318, 0.3677], ["Gd", "4a", 0, 0.2106, 0.6645], ["In", "4a", 0, 0.4483, 0.2447], ["Se", "4a", 0, 0.049, 0.6316], ["Se", "4a", 0, 0.291, 0.0228], ["Se", "4a", 0, 0.3136, 0.3144], ["Se", "4a", 0, 0.3576, 0.6813], ["Se", "4a", 0, 0.4949, 0.9164]], "relaxed_in": "r²SCAN+rVV10", "starting_structure": "a measured one from the Crystallography Open Database"}, "ground_state": {"method": "r²SCAN+rVV10", "program": "dft", "energy_above_hull_meV_per_atom": 0, "magnetic_order": "antiferromagnetic"}, "notes_on_the_results": {"notes": ["The zone's boundary is listed only where a wave doubles the cell. The softest mode there has 40% of its kinetic energy on Se, 29% on Ba, 18% on Gd and 13% on In, and moves the atoms mostly along b.", "The forces are those of its calculated antiferromagnetic order at 0 K."]}, "run_times": {"this_property": ["r²SCAN+rVV10 single point, 244 runs (spin-polarised): from 51 s (36 atoms, 32 k-points) to 5.1 min (72 atoms, 16 k-points) on 16 vCPUs, summing to 8.6 h.", "PBEsol single point, 2 runs (36 atoms, spin-polarised): 23 s (12 k-points) and 41 s (40 k-points) on 16 vCPUs (AMD EPYC).", "PBEsol relaxation (36 atoms, 12 k-points, spin-polarised, 8 steps): 52 s on 16 vCPUs (AMD EPYC).", "PBEsol single point with band energies, 2 runs (36 atoms, 40 k-points, spin-polarised): 51 s (bands at 5 k-points) and 2.8 min (bands at 55 k-points) on 16 vCPUs (AMD EPYC).", "PBEsol DFPT permittivity and Born charges with their ground state (36 atoms, 24 k-points, further k-points of its own for the field's response, spin-polarised): 7.0 min on 16 vCPUs (AMD EPYC).", "phonopy, phonon spectrum and thermal properties from given force constants (18 atoms): 4 s on 4 vCPUs (AMD EPYC).", "phonopy, phonon density of states from given force constants (18 atoms): 2 s on 4 vCPUs (AMD EPYC).", "phonopy, phonon dispersion from given force constants (18 atoms): 2 s on 4 vCPUs (AMD EPYC).", "Together these used 141 vCPU-hours."]}}